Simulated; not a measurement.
{"formula": "CaFeSi2O6", "space_group": "C2/c", "property": "relaxed structure and ground state", "method": {"name": "RPBE", "program": "dft", "in_general": "The crystal is relaxed with density functional theory in a plane-wave PAW code, using RPBE, a GGA functional, with spin. DFT starts from a learned potential's guess (PET-MAD or PET-OMat) where that lies near the starting structure, and from the starting structure too where the guess goes far. A few collinear magnetic orders are tried wherever a moment survives, and the relaxation keeps the starting symmetry unless such an order lowers it. All this is at 0 K, for perfectly ordered crystals, without zero-point energy, spin–orbit coupling, a Hubbard U or long-range dispersion forces."}, "structure": {"cell": {"a": 10.128, "b": 9.199, "c": 5.353, "beta": 105.32}, "sites": [["Ca", "4e", 0, 0.204, 0.25], ["Fe", "4e", 0, 0.5891, 0.25], ["Si", "8f", 0.2114, 0.0926, 0.7628], ["O", "8f", 0.1216, 0.4078, 0.155], ["O", "8f", 0.1342, 0.2452, 0.6772], ["O", "8f", 0.1513, 0.0154, -0.0025]], "relaxed_in": "RPBE", "starting_structure": "a measured one from the Crystallography Open Database", "before_relaxation": {"space_group": "C2/c", "cell": {"a": 9.845, "b": 9.029, "c": 5.245, "beta": 104.78}, "sites": [["Ca", "4e", 0, 0.1997, 0.25], ["Fe", "4e", 0, 0.5925, 0.25], ["Si", "8f", 0.2122, 0.0924, 0.7675], ["O", "8f", 0.1196, 0.4099, 0.1523], ["O", "8f", 0.1372, 0.2464, 0.6768], ["O", "8f", 0.1499, 0.0197, 0.0074]]}}, "values": {"volume_Å3_per_atom": 12.02, "density_g_per_cm3": 3.43, "formation_energy_eV_per_atom": -2.335, "band_gap_eV": 0.18, "least_direct_gap_eV": 0.18, "magnetic_order": "antiferromagnetic", "net_spin_moment_μB_per_formula_unit": 0.0, "largest_atomic_spin_moment_μB": 3.43}, "measured": ["Measured at 298 K: a = 9.845 Å, b = 9.029 Å, c = 5.245 Å and β = 104.78° (Redhammer, American Mineralogist, 2006; COD 9010072). The relaxed volume is 6.7% larger. In the measured cell, the relaxed fractional coordinates put every atom within 0.07 Å of its measured place."], "notes_on_the_results": {"notes": ["Relaxed CaFeSi₂O₆: space group C2/c, 20 atoms in the primitive cell, 12.02 Å³ per atom, 3.43 g/cm³", "Neighbours: Ca has 8 O (4 at 2.36 to 2.37 and 4 at 2.67 to 2.88 Å). Fe has 6 O (2 at 2.14, 2 at 2.19 and 2 at 2.21 Å) [FeO₆ octahedron, angles 82 to 94°]. Si has 4 O at 1.61 to 1.71 Å [SiO₄ tetrahedron, angles 103 to 118°]. O1 has 1 Si at 1.63 Å, 2 Fe at 2.19 and 2.21 Å and 1 Ca at 2.37 Å. O2 has 1 Si at 1.61 Å, 1 Fe at 2.14 Å and 1 Ca at 2.36 Å. O3 has 2 Si at 1.69 and 1.71 Å (138° apart) and 2 Ca at 2.67 and 2.88 Å. The shortest Fe–Fe distance is 3.14 Å, Ca–Si 3.17 Å, Si–Si 3.17 Å, Ca–Fe 3.28 Å and Fe–Si 3.36 Å.", "Formation energy: −2.335 eV per atom, from fcc Ca (space group Fm-3m), ferromagnetic bcc Fe (space group Im-3m), Si (space group Fd-3m) and O₂ molecules.", "Magnetism: antiferromagnetic, with no net moment. Spins are parallel out to 5.35 Å, and opposed in all of the Fe–Fe pairs at 5.87 Å and in all at 6.84 Å. The spins form alternating (100) layers, 4.9 Å apart. The moments within atomic spheres, whose radii are about 0.4 of each atom's shortest bond and so grow with it, are Fe ±3.43, O1 ±0.06, O2 ±0.04 μB.", "This is the lowest state found from 12 collinear starts. On the structure relaxed from parallel spins, rougher runs with fewer k-points give the states these energies in meV per Fe, by the share of Fe–Fe pairs that are opposed: this order (none at 3.14 Å and all at 5.87 Å), −2.6; none at 3.14 Å and half at 5.87 Å, −1.3; parallel, 0; 1/4 at 3.14 Å and 3/4 at 5.87 Å, +12.5; all at 3.14 Å and all at 5.87 Å, +54. With the full k-points, and relaxed only where that promised a gain, this state lies 2.6 meV per Fe below parallel spins. Relaxing this order promised next to no gain, so its structure is the one to which the parallel start relaxed. The list leaves out further states, from +26 up.", "Band gap (RPBE): 0.18 eV, direct. That is in the zone of the magnetic cell, which is twice as large as the crystal's primitive cell and folds its bands."]}, "run_times": {"this_calculation": ["RPBE single point, 6 runs (20 atoms): from 7 s (48 k-points, light settings) to 98 s (45 k-points, spin-polarised) on 4 vCPUs, summing to 5.4 min.", "RPBE single point, 13 runs (spin-polarised): from 9 s (40 atoms, 30 k-points, light settings) to 2.5 min (40 atoms, 80 k-points) on 16 vCPUs, summing to 9.4 min.", "RPBE relaxation (20 atoms, 90 k-points, spin-polarised, 10 steps): 87 s on 16 vCPUs (AMD EPYC).", "RPBE single point with band energies, 2 runs (40 atoms, 80 k-points, spin-polarised): 1.7 min (bands at 44 k-points) and 2.0 min (bands at 102 k-points) on 16 vCPUs (AMD EPYC).", "Together these used 4.2 vCPU-hours."]}}